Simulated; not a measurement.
{"formula": "Au3ZnSb2", "space_group": "I4/mmm", "property": "Mössbauer parameters", "of": {"nucleus": "197Au"}, "method": {"name": "r²SCAN", "program": "dft", "known_error": "Those of linear gold(I) were 11 to 38% too small, and those of square-planar gold(III) up to 1.9 mm/s off, most of all where the measured one is near zero."}, "notes": ["Spin–orbit coupling is left out, which can move the gradients at and beside Au and Sb. In our tests it moved some heavy elements' by next to nothing, and Bi's in Bi₂Se₃ by over half.", "The line was fitted to shifts from −1.47 to +2.45 mm/s, so one outside that range may be further off."], "structure": {"cell": {"a": 3.975, "c": 16.618}, "sites": [["Au", "2a", 0, 0, 0], ["Au", "4e", 0, 0, 0.3412], ["Zn", "2b", 0, 0, 0.5], ["Sb", "4e", 0, 0, 0.1623]], "relaxed_in": "r²SCAN", "starting_structure": "a calculated one from the Alexandria database"}, "values": {"sites": {"Au1": {"isomer_shift_mm_per_s": null, "quadrupole_splitting_mm_per_s": -2.32, "Vzz_1e21_V_per_m2": -21.9, "asymmetry": 0, "Vzz_axis": "along c (towards a neighbouring Sb)"}, "Au2": {"isomer_shift_mm_per_s": null, "quadrupole_splitting_mm_per_s": 0.63, "Vzz_1e21_V_per_m2": 5.9, "asymmetry": 0, "Vzz_axis": "along c (towards a neighbouring Zn)"}}}, "ground_state": {"method": "r²SCAN", "program": "dft", "energy_above_hull_meV_per_atom": 111, "magnetic_order": "none"}, "notes_on_the_results": {"notes": ["The parameters are for atoms at rest. Velocities are for the γ ray of 77.3 keV. The splitting has the sign of eQVzz, for the ground level's tabulated quadrupole moment Q of +547 mb (Stone, IAEA, INDC(NDS)-0833, 2021). A site's number counts its element's sites in the structure's order.", "At Au1 the isomer shift comes out as +5.00 mm/s.", "At Au2 the isomer shift comes out as +4.12 mm/s.", "By Löwdin's projections in the DFT code, Au1's d orbitals hold 9.74 electrons, and dxy + dx²−y² − (dxz + dyz)/2 − dz² is +0.13, with z along the axis of Vzz; Au2's d orbitals hold 9.65 electrons, and dxy + dx²−y² − (dxz + dyz)/2 − dz² is −0.06, with z along the axis of Vzz. These counts move charge from anions to cations, so they compare only between sites with like neighbours, and to about 0.03 electron. A positive imbalance makes Vzz more positive, but uneven p orbitals, which aren't counted, often outweigh it.", "The isomer shift is against a source in Pt, from the density at the nucleus by a straight line that is fitted to the measured shifts of 12 sites. It misses those by nearly a fifth of their range, so the shift isn't given as a value."]}, "run_times": {"this_property": ["r²SCAN single point with electric field gradients (6 atoms, 3,087 k-points): 98 s on 4 vCPUs (Intel Xeon).", "r²SCAN single point with electric field gradients on a coarser k-mesh as a check (6 atoms, 1,600 k-points): 35 s on 4 vCPUs (Intel Xeon).", "r²SCAN single point (6 atoms, 675 k-points): 21 s on 4 vCPUs (Intel Xeon).", "Together these used 10 vCPU-minutes."]}}